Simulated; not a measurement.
{"material": "amorphous SiO₂/largely crystalline HfO₂ with an oxide layer of 75% Mo and 25% V", "family": "dipole layers between amorphous silica and largely crystalline hafnia", "design": {"dopant": "V", "codopant": "Mo", "share": 75}, "added_cations_1e14_per_cm2": {"Mo": 5.44, "V": 1.81}, "method": "Learned potentials made this structure. NEP89 quenched the two films, and PET-MAD relaxed them, and then, with every mass set to 25 u, melted the middle of the stack at 5000 K, held it at 3200 K for 4.5 ps, cooled it to 1400 K in 9 ps and then to 100 K, and relaxed it. r²SCAN at 500 eV (PAW, Γ point, dipole correction) then relaxed it for up to 12 steps, towards 0.12 eV/Å. Atoms tagged 0 stayed where the potentials put them, and those tagged 2 moved as one body. The undoped stacks' and crystalline oxides' values were calculated beforehand in the DFT code, with the same PAW files. A threshold shift is the vacuum step of a blank, which is the same stack with a layer of HfO₂, less this stack's.", "check_against_measurements": "This method missed its check: for six elements, differences between mean shifts were 0.32 V off, where 0.25 was allowed and predicting no change gives 0.44. That supports a large change's direction, and not its size. The other quantities are unchecked. No measured shift was compared for Mo. No measured shift was compared for V.", "limits": "There is no silicon channel, gate metal or fixed charge, and the layer was put at the interface by hand. The potentials have no explicit long-range electrostatics. PET-MAD's energies favour large dipoles more than r²SCAN's do, so it probably exaggerates differences between layers. The slab's free faces can set its gap. The melt's height is fixed by an assumed volume for each oxide, which the added thickness mostly repeats.", "note": "This is one small glass. Its step scatters from glass to glass by 0.6 to 1.2 V, depending on the layer, so only the mean of many is a prediction. A state's shares are as the DFT code divides it among the atoms, and another division would give other shares.", "zero_of_the_shifts": "The blank only adds HfO₂ to HfO₂, which should shift nothing, yet its vacuum step lies 0.26 ± 0.05 V from that of the stack with no layer, for an unknown cause. So the zero of these shifts is unsure by about that much, and those from the blank were mostly more negative than the measured ones. This layer's mean shift is negative from the blank and positive from the stack with no layer, so the calculation doesn't show which way it moves a threshold.", "threshold_shift_of_all_cells_V": {"mean": -0.216, "standard_error": 0.086, "cells": 121, "mean_from_the_stack_with_no_layer": 0.033}, "r2SCAN": {"vacuum_step_hafnia_less_silica_eV": -1.455, "slab_gap_eV": 1.738, "highest_filled_state_shares": {"O": 0.92, "Si": 0.07, "Hf": 0.0, "Mo": 0.0, "V": 0.0}, "lowest_empty_state_shares": {"O": 0.37, "Si": 0.01, "Hf": 0.02, "Mo": 0.6, "V": 0.0}, "threshold_shift_V": -0.451, "largest_force_left_eV_per_angstrom": 0.073, "dopants": {"Mo": {"effective_coordination_number": 3.92, "oxygen_bond_angstrom": 1.786, "share_of_its_oxygens_on_Si": 0.25, "share_of_its_oxygens_on_Hf": 0.42}, "V": {"effective_coordination_number": 3.7, "oxygen_bond_angstrom": 1.709, "share_of_its_oxygens_on_Si": 0.0, "share_of_its_oxygens_on_Hf": 1.0}}, "Si_O_Si_bridges": 43, "oxygens_on_one_Si": 9, "O_O_bonds": 0}, "structure_from_the_learned_potentials": {"cell_angstrom": [10.5, 10.5, 31.0], "elements": "O O O O O Si O Si O O O O Si O Si O Si O Si O O O O Si O Si Si Si O Si O O O Si O Si Si O Si Si O O Si O O Si O Si O O O O O O O Si Si O O O O Si O O O O O O Si O O Si O Hf O O O O Hf Hf O O Hf O O Hf O O Hf O Hf O O O O O Hf O Hf O O O O O O O Hf O O O Hf Hf Hf O O Hf O Hf Hf O O O Hf Hf Hf O O O O O O Hf Hf Hf O O Hf O O O O O O Hf O Mo O V O Mo V O O O O Mo Mo O O O O O O O O O O O O O O O O Mo Mo", "tags": "0001011101010110011000000001011011100000001011011100110001011111101111011222212112112211212122221211222212212112211212122211112221121112111112121111111111111111111111111111111", "positions_angstrom": [[1.98, 3.914, 8.102], [7.871, 2.614, 8.22], [5.545, 5.747, 6.724], [5.458, 9.295, 12.2], [4.013, 0.08, 6.144], [1.122, 2.021, 11.987], [3.228, 5.038, 10.376], [1.957, 4.904, 11.352], [9.98, 6.447, 5.342], [6.724, 3.412, 15.864], [4.756, 4.007, 8.492], [6.457, 1.316, 11.452], [0.583, 4.335, 8.832], [6.996, 9.575, 9.972], [3.942, 9.739, 12.049], [0.914, 9.46, 9.082], [7.845, 2.907, 6.605], [1.961, 3.434, 12.068], [2.057, 0.017, 9.701], [8.814, 4.104, 6.084], [8.344, 1.584, 5.77], [6.611, 7.559, 8.401], [1.002, 4.284, 5.688], [5.262, 9.753, 6.76], [1.362, 9.98, 6.568], [8.335, 0.04, 6.292], [10.143, 5.045, 6.183], [5.657, 2.508, 14.988], [5.351, 8.254, 6.137], [5.489, 6.623, 11.414], [10.073, 1.193, 20.42], [2.798, 0.661, 8.396], [9.087, 4.994, 12.97], [7.524, 0.225, 10.964], [1.343, 0.99, 13.204], [9.176, 7.733, 5.981], [5.084, 4.227, 6.922], [10.095, 8.07, 7.278], [2.203, 3.553, 6.514], [0.196, 9.522, 7.633], [6.27, 3.27, 6.354], [4.989, 9.603, 8.347], [5.12, 1.947, 12.091], [9.394, 0.018, 7.547], [8.684, 1.043, 10.174], [4.603, 4.24, 10.074], [2.123, 1.965, 6.209], [2.995, 7.078, 13.145], [8.119, 9.965, 12.285], [5.752, 5.199, 10.696], [6.756, 10.362, 6.631], [8.835, 9.25, 5.363], [4.978, 7.686, 10.295], [1.834, 2.349, 22.032], [10.26, 2.956, 9.005], [2.582, 0.539, 6.796], [6.294, 7.138, 6.854], [3.158, 9.759, 10.606], [7.734, 7.048, 6.173], [4.444, 6.525, 12.655], [8.323, 3.646, 10.614], [9.182, 3.875, 11.962], [6.95, 7.049, 12.025], [1.902, 6.184, 12.333], [1.395, 1.204, 10.608], [10.331, 5.324, 7.785], [4.542, 2.862, 10.896], [0.677, 4.969, 10.325], [8.793, 2.514, 9.519], [5.531, 2.834, 13.404], [3.7, 4.014, 6.106], [5.859, 8.643, 9.326], [6.298, 6.542, 17.52], [1.794, 7.357, 24.13], [5.292, 0.674, 25.658], [0.044, 0.987, 23.831], [5.291, 3.481, 25.595], [0.564, 3.53, 19.585], [8.795, 2.107, 24.125], [3.635, 3.091, 21.273], [0.837, 9.841, 19.033], [1.792, 0.674, 25.653], [3.647, 6.413, 21.143], [5.063, 4.727, 21.415], [5.295, 8.734, 25.604], [5.295, 7.358, 24.134], [0.907, 1.1, 15.999], [3.53, 3.404, 19.173], [3.545, 10.022, 25.229], [3.444, 0.882, 20.44], [0.046, 10.024, 25.227], [5.954, 0.953, 15.207], [3.543, 0.988, 23.837], [8.794, 5.922, 25.655], [5.289, 5.92, 25.657], [7.048, 8.766, 23.652], [3.779, 10.012, 21.819], [0.044, 6.24, 23.835], [7.138, 1.133, 21.16], [3.83, 5.281, 16.865], [1.792, 5.92, 25.651], [3.543, 6.241, 23.835], [1.79, 3.481, 25.59], [7.043, 6.242, 23.842], [2.421, 4.737, 21.093], [3.537, 3.51, 23.64], [0.041, 4.77, 25.22], [3.424, 8.715, 20.425], [0.043, 8.761, 23.649], [8.657, 7.309, 22.118], [1.89, 4.842, 18.927], [3.54, 4.771, 25.221], [5.292, 2.106, 24.128], [5.443, 2.168, 21.977], [1.266, 10.06, 21.655], [7.045, 10.024, 25.233], [5.316, 7.442, 22.01], [1.792, 2.106, 24.122], [2.873, 9.948, 18.897], [1.797, 8.732, 25.599], [8.792, 3.482, 25.594], [0.039, 3.512, 23.637], [7.146, 4.282, 21.469], [5.191, 9.734, 15.837], [10.428, 6.569, 21.477], [9.04, 7.377, 17.788], [7.042, 3.515, 23.642], [7.044, 0.992, 23.844], [8.795, 8.733, 25.607], [2.66, 6.741, 14.717], [10.053, 8.264, 20.289], [7.042, 4.772, 25.226], [10.497, 3.008, 21.332], [0.429, 7.815, 18.415], [7.166, 3.074, 19.914], [8.798, 0.675, 25.655], [7.095, 8.404, 21.516], [2.317, 8.41, 17.653], [2.978, 1.127, 17.659], [3.989, 0.84, 12.483], [9.352, 4.79, 21.501], [3.552, 8.764, 23.648], [0.501, 6.189, 19.599], [8.795, 7.36, 24.135], [4.17, 2.81, 15.664], [3.48, 2.762, 17.39], [3.35, 6.304, 19.252], [6.487, 9.663, 18.456], [1.825, 7.11, 22.031], [7.168, 3.059, 17.703], [10.442, 10.067, 20.706], [0.695, 9.122, 15.0], [3.334, 10.259, 15.288], [5.764, 10.069, 21.577], [6.201, 8.599, 14.549], [1.564, 0.071, 14.84], [3.043, 6.769, 16.532], [1.34, 6.228, 17.282], [8.411, 10.03, 21.43], [8.517, 2.386, 22.021], [7.096, 9.56, 16.946], [8.305, 1.874, 17.476], [7.024, 0.54, 19.242], [2.97, 8.701, 12.929], [7.28, 5.947, 20.218], [8.658, 7.963, 13.898], [4.42, 7.86, 16.346], [5.492, 2.426, 17.881], [1.95, 3.56, 17.171], [10.077, 2.537, 12.076], [4.806, 9.844, 17.995], [8.157, 4.677, 17.958], [6.978, 8.297, 19.437], [7.282, 8.499, 13.121], [7.663, 6.385, 18.463]]}, "structure_after_r2SCAN": {"cell_angstrom": [10.5, 10.5, 31.0], "elements": "O O O O O Si O Si O O O O Si O Si O Si O Si O O O O Si O Si Si Si O Si O O O Si O Si Si O Si Si O O Si O O Si O Si O O O O O O O Si Si O O O O Si O O O O O O Si O O Si O Hf O O O O Hf Hf O O Hf O O Hf O O Hf O Hf O O O O O Hf O Hf O O O O O O O Hf O O O Hf Hf Hf O O Hf O Hf Hf O O O Hf Hf Hf O O O O O O Hf Hf Hf O O Hf O O O O O O Hf O Mo O V O Mo V O O O O Mo Mo O O O O O O O O O O O O O O O O Mo Mo", "tags": "0001011101010110011000000001011011100000001011011100110001011111101111011222212112112211212122221211222212212112211212122211112221121112111112121111111111111111111111111111111", "positions_angstrom": [[1.98, 3.914, 8.102], [7.871, 2.614, 8.22], [5.545, 5.747, 6.724], [5.492, 9.264, 12.248], [4.013, 0.08, 6.144], [1.112, 2.016, 11.988], [3.255, 5.01, 10.405], [1.955, 4.907, 11.337], [9.98, 6.447, 5.342], [6.79, 3.628, 15.792], [4.756, 4.007, 8.492], [6.56, 1.317, 11.568], [0.583, 4.335, 8.832], [6.965, 9.598, 9.98], [3.99, 9.741, 12.05], [0.914, 9.46, 9.082], [7.845, 2.907, 6.605], [1.921, 3.44, 12.057], [2.064, 0.012, 9.704], [8.814, 4.104, 6.084], [8.344, 1.584, 5.77], [6.611, 7.559, 8.401], [1.002, 4.284, 5.688], [5.262, 9.753, 6.76], [1.362, 9.98, 6.568], [8.335, 0.04, 6.292], [10.143, 5.045, 6.183], [5.699, 2.713, 14.956], [5.351, 8.254, 6.137], [5.503, 6.629, 11.424], [10.189, 1.452, 20.484], [2.798, 0.661, 8.396], [8.576, 4.558, 13.248], [7.561, 0.212, 10.969], [1.397, 1.019, 13.221], [9.176, 7.733, 5.981], [5.084, 4.227, 6.922], [10.095, 8.07, 7.278], [2.203, 3.553, 6.514], [0.196, 9.522, 7.633], [6.27, 3.27, 6.354], [4.989, 9.603, 8.347], [5.177, 1.967, 12.094], [9.394, 0.018, 7.547], [8.704, 1.02, 10.151], [4.63, 4.231, 10.074], [2.123, 1.965, 6.209], [3.006, 7.089, 13.136], [8.216, 9.91, 12.237], [5.761, 5.208, 10.695], [6.756, 10.362, 6.631], [8.835, 9.25, 5.363], [4.98, 7.691, 10.303], [1.87, 2.642, 22.032], [10.26, 2.956, 9.005], [2.582, 0.539, 6.796], [6.294, 7.138, 6.854], [3.185, 9.779, 10.611], [7.734, 7.048, 6.173], [4.457, 6.522, 12.665], [8.297, 3.581, 10.637], [8.95, 3.644, 12.106], [6.97, 7.045, 12.013], [1.912, 6.184, 12.332], [1.39, 1.192, 10.616], [10.331, 5.324, 7.785], [4.623, 2.822, 10.846], [0.702, 5.003, 10.3], [8.8, 2.499, 9.51], [5.525, 2.942, 13.36], [3.7, 4.014, 6.106], [5.854, 8.642, 9.322], [6.359, 6.941, 17.487], [1.824, 7.675, 24.131], [5.322, 0.992, 25.659], [0.074, 1.306, 23.832], [5.32, 3.799, 25.597], [0.564, 3.808, 19.589], [8.825, 2.425, 24.126], [3.664, 3.387, 21.263], [0.973, 10.132, 19.084], [1.822, 0.992, 25.654], [3.682, 6.706, 21.14], [5.077, 5.046, 21.376], [5.325, 9.052, 25.605], [5.325, 7.676, 24.135], [1.0, 1.114, 16.044], [3.551, 3.676, 19.172], [3.575, 10.341, 25.23], [3.516, 1.167, 20.416], [0.075, 10.343, 25.228], [6.004, 1.165, 15.22], [3.573, 1.307, 23.839], [8.824, 6.24, 25.656], [5.319, 6.239, 25.658], [7.078, 9.084, 23.654], [3.771, 10.286, 21.8], [0.073, 6.559, 23.837], [7.156, 1.447, 21.156], [3.905, 5.516, 16.909], [1.822, 6.239, 25.652], [3.573, 6.559, 23.836], [1.82, 3.799, 25.591], [7.073, 6.56, 23.843], [2.437, 5.023, 21.1], [3.567, 3.829, 23.641], [0.071, 5.088, 25.221], [3.509, 8.999, 20.382], [0.073, 9.079, 23.65], [8.669, 7.619, 22.105], [1.903, 5.101, 18.941], [3.57, 5.089, 25.223], [5.322, 2.425, 24.13], [5.506, 2.535, 21.969], [1.431, 10.337, 21.715], [7.075, 10.342, 25.235], [5.343, 7.762, 22.008], [1.822, 2.424, 24.123], [2.998, 10.223, 18.833], [1.827, 9.05, 25.6], [8.822, 3.801, 25.595], [0.068, 3.83, 23.638], [7.158, 4.561, 21.445], [5.34, 9.901, 15.789], [10.448, 6.866, 21.497], [9.123, 7.69, 17.813], [7.072, 3.833, 23.644], [7.074, 1.31, 23.845], [8.825, 9.051, 25.608], [2.687, 6.777, 14.716], [10.148, 8.588, 20.326], [7.072, 5.09, 25.228], [10.528, 3.309, 21.351], [0.517, 8.099, 18.442], [7.22, 3.364, 19.895], [8.828, 0.993, 25.656], [7.122, 8.763, 21.54], [2.386, 8.679, 17.622], [3.102, 1.41, 17.627], [4.063, 0.845, 12.478], [9.385, 5.094, 21.51], [3.582, 9.083, 23.649], [0.53, 6.475, 19.622], [8.825, 7.678, 24.136], [4.237, 3.071, 15.647], [3.536, 3.071, 17.371], [3.352, 6.579, 19.256], [6.59, 9.937, 18.432], [1.856, 7.406, 22.032], [7.227, 3.358, 17.629], [10.607, 10.346, 20.74], [0.874, 9.137, 15.016], [3.471, 10.426, 15.238], [5.777, 10.404, 21.61], [6.452, 8.742, 14.603], [1.679, 0.128, 14.856], [3.079, 6.973, 16.514], [1.384, 6.495, 17.3], [8.414, 10.357, 21.429], [8.553, 2.686, 22.017], [7.246, 9.856, 16.94], [8.338, 2.133, 17.472], [7.025, 0.83, 19.238], [2.997, 8.71, 12.918], [7.319, 6.183, 20.138], [8.795, 7.831, 13.784], [4.43, 8.068, 16.234], [5.545, 2.788, 17.872], [1.986, 3.83, 17.154], [10.055, 2.476, 12.118], [4.911, 10.025, 17.925], [8.168, 4.986, 17.874], [7.086, 8.594, 19.445], [7.408, 8.467, 13.112], [7.719, 6.698, 18.43]]}, "run_times": ["melt and quench of 2 cells with the learned potential PET-MAD, 64 runs (175 atoms): 3,344 to 6,126 s each on 4 vCPUs (AMD EPYC, Intel Xeon).", "r²SCAN relaxation, 128 runs (175 atoms): 108 to 1,922 s each on 16 vCPUs (AMD EPYC, Intel Xeon).", "HSE06 single point, 3 runs (175 atoms): 608 to 1,364 s each on 16 vCPUs (AMD EPYC, Intel Xeon)."]}